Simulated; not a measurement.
{"formula": "YPd5Sn2", "space_group": "Immm", "property": "relaxed structure and formation energy", "method": {"name": "r²SCAN", "program": "dft", "known_error": "On alloys and other crystals with few anions or none in our tests, it missed measured formation enthalpies by 0.05 eV per atom and volumes by 1.5% on average. Its competing phases and elements may have used any of our builds. Put on one zero, their energies agreed within 0.13 meV per atom in nine of ten, but about one magnetic run in fifty ended in another state."}, "notes": ["A learned potential took the relaxation's first steps, and DFT finished it. No distortion of lower symmetry was looked for, except any that an order of spins or orbitals brings, so the crystal may be unstable against one.", "The values with spin–orbit coupling rest on a further run, with no atom moved. All the others leave it out.", "The hull is built from a list of measured and predicted phases of these elements, in the same method. Most of those were relaxed by a learned potential and then loosely by DFT, which in a few left the potential's cell as it was.", "In our tests the cohesive energies of 22 transition metals missed by 0.4 eV per atom on average, and a compound carries its elements' errors in proportion.", "The states at the Fermi level are averaged over about 0.1 eV.", "A label such as Pd1 counts that element's sites, in the structure's order.", "The formation energy is relative to hcp Y (ferromagnetic in r²SCAN, unlike the real metal; the moments lower that metal by about 40 meV per Y atom), fcc Pd (ferromagnetic in r²SCAN, unlike the real metal; the moments lower that metal by about 10 meV per Pd atom) and grey Sn.", "Our list of phases has no other structure of this formula, so none was compared.", "r²SCAN puts grey tin, the reference for Sn, about 0.1 eV per atom too far below white tin, the metal (against the real difference in Mehl et al., arXiv:2010.07168). So a metal's formation energy can be about 0.1 eV too high for each Sn atom, as our fit to measured intermetallics also finds, with a wide scatter. That changes its energy above the hull only where elemental Sn is a competing phase."], "values": {"formation_energy_eV_per_atom": -0.661, "energy_above_hull_meV_per_atom": 54, "cohesive_energy_eV_per_atom": 4.55, "band_gap_eV": 0.0, "states_at_fermi_level_per_eV_per_atom": 0.4, "unenhanced_sommerfeld_coefficient_mJ_per_K2_per_mol_of_atoms": 0.95, "density_g_per_cm3": 9.42, "volume_Å3_per_atom": 18.92, "magnetic_order": "none", "formation_energy_with_spin_orbit_eV_per_atom": -0.656, "band_gap_with_spin_orbit_eV": 0.0, "states_at_fermi_level_with_spin_orbit_per_eV_per_atom": 0.4, "dimensions_of_bonding": 3, "is_polar": false, "nearest_neighbours_Å": {"Pd–Sn": 2.63, "Y–Pd": 2.85}, "neighbours": {"Y": "10 Pd (2 at 2.85 and 8 at 2.94 Å)", "Pd1": "2 Sn at 2.70 Å, 2 Y at 2.85 Å and 8 Pd at 2.90 Å", "Pd2": "3 Sn (1 at 2.63 and 2 at 2.81 Å), 5 Pd at 2.75 to 2.95 Å and 2 Y at 2.94 Å", "Sn": "7 Pd (2 at 2.63, 1 at 2.70 and 4 at 2.81 Å)"}, "shortest_distances_of_other_pairs_Å": {"Sn–Sn": 3.66, "Y–Sn": 3.92}, "lowest_mixture_of_other_formulas": [{"formula": "Pd2Sn", "space_group": "Pnma", "share_of_atoms": 0.5, "formation_energy_eV_per_atom": -0.528, "structure_is_from": "the Materials Project"}, {"formula": "YPd2Sn", "space_group": "P6_3/mmc", "share_of_atoms": 0.333, "formation_energy_eV_per_atom": -0.913, "structure_is_by_analogy": true}, {"formula": "YPd3", "space_group": "Pm-3m", "share_of_atoms": 0.167, "formation_energy_eV_per_atom": -0.883, "structure_is_from": "the Materials Project"}], "energy_above_that_mixture_meV_per_atom": 54}, "structure": {"cell": {"a": 4.203, "b": 5.697, "c": 12.644}, "sites": [["Y", "2a", 0, 0, 0], ["Pd", "2d", 0.5, 0, 0.5], ["Pd", "8l", 0, 0.2412, 0.3859], ["Sn", "4j", 0.5, 0, 0.2867]], "relaxed_in": "r²SCAN", "before_relaxation": {"source": "a calculated one from the Alexandria database", "space_group": "Immm", "cell": {"a": 4.236, "b": 5.75, "c": 12.768}, "sites": [["Y", "2a", 0, 0, 0], ["Pd", "2d", 0.5, 0, 0.5], ["Pd", "8l", 0, 0.2421, 0.3862], ["Sn", "4j", 0.5, 0, 0.2869]]}}, "notes_on_the_results": {"notes": ["The YPd₂Sn in the mixture lies 28 meV per atom below a measured form, which is in space group Fm-3m (COD 1523938).", "No lower state came from starting with parallel spins."]}, "run_times": {"relaxation_and_ground_state": ["The learned potential PET-MAD, first guess at the structure, which DFT may not use (8 atoms): 14 s on 4 vCPUs (Intel Xeon).", "r²SCAN single point, 5 runs (8 atoms): from 8 s (64 k-points, spin-polarised) to 40 s (576 k-points) on 4 vCPUs (Intel Xeon), summing to 1.9 min.", "r²SCAN relaxation (8 atoms, 243 k-points, 4 steps): 10 s on 16 vCPUs (Intel Xeon).", "r²SCAN single point with band energies (8 atoms, 320 k-points, bands at 249 k-points): 9 s on 16 vCPUs (AMD EPYC).", "r²SCAN single point with density of states (8 atoms, 135 k-points, 1,080-point k-mesh for the density of states): 36 s on 4 vCPUs (Intel Xeon).", "r²SCAN+SOC single point with density of states (8 atoms, 135 k-points, 1,080-point k-mesh for the density of states): 40 s on 16 vCPUs (Intel Xeon).", "Together these used 27 vCPU-minutes."]}}